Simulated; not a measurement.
{"formula": "Y8CN3", "space_group": "R-3m", "property": "orbital make-up of the electronic states", "method": {"name": "r²SCAN+rVV10, with Löwdin's projections of the states", "program": "our DFT code", "known_error": "In our tests on 61 crystals, our DFT code and VASP agreed within 0.05 eV on a centre and 1 point on a share nine times in ten, but another choice of orbitals often changes a share by 10 to 60% of itself, and typically moves a centre by 0.1 eV, or by 0.3 for an early metal's d and 0.7 for a metal's p."}, "notes": ["Our DFT code projects the states on free atoms' orbitals, made orthogonal by Löwdin's method, and our own script averages over energy, so counts and shares are approximate.", "A shell's centre is the mean energy of the middle 80% of its filled states, over all its element's atoms, and its marks are the means around their 10% and 90% points. Its count includes its share of the bonds, so a formally empty shell has one too.", "What a shell has below the lowest energy that is counted, as in the 2s bands of N, O and F, is left out, so its count can be short.", "Energies are from the Fermi level, and states are counted down to −12 eV. A shell may have gaps between its marks, so its centre is a mean and needn't be a level. Weight in a distant band can pull a mark far out, and the centre too.", "Densities of states are of both spins, and are converged to about 5%, except beside narrow peaks and in dips. Those at the Fermi level are averaged over about 0.1 eV, so beside a steep edge they take in its tail.", "The rest of the states lies in shells that aren't named, such as most elements' outer s, or in no orbital, as between the atoms. Most metals' empty p shells aren't projected on, so their neighbours' counts and shares take in part of that weight.", "The d shell of Y is wide enough to take in part of the neighbours' states, so its weight in the filled states and at the Fermi level can be too high."], "caution": "The crystal's structure or ground state is in some doubt; see the notes after the results.", "structure": {"cell": {"a": 7.069, "c": 17.793}, "sites": [["Y", "6c", 0, 0, 0.2592], ["Y", "18h", 0.1652, 0.8348, 0.5914], ["C", "3a", 0, 0, 0], ["N", "9e", 0.5, 0, 0]], "relaxed_in": "r²SCAN+rVV10", "starting_structure": "a calculated one from the Alexandria database"}, "values": {"filled_shells": {"Y 4d": {"electrons_per_atom": 1.8, "centre_eV": -1.95, "lower_mark_eV": -4.4, "upper_mark_eV": -0.3}, "C 2p": {"electrons_per_atom": 3.3, "centre_eV": -2.24, "lower_mark_eV": -3.0, "upper_mark_eV": -1.4}, "N 2p": {"electrons_per_atom": 4.1, "centre_eV": -3.72, "lower_mark_eV": -4.4, "upper_mark_eV": -2.8}}, "states_at_the_fermi_level_per_eV_per_atom": 0.51, "mean_states_per_eV_per_atom_in_ranges_from_the_fermi_level": {"−1.5 to 0 eV": 0.57, "−0.3 to 0 eV": 0.53, "0 to 0.3 eV": 0.36, "0 to 1.5 eV": 0.61}, "shares_at_the_fermi_level_percent": {"Y 4d": 90, "N 2p": 2, "C 2p": 2, "the rest": 7}, "states_at_the_fermi_level_per_eV_per_atom_of_its_element": {"Y 4d": 0.69, "C 2p": 0.095, "N 2p": 0.04}}, "ground_state": {"method": "r²SCAN+rVV10", "program": "our DFT code", "energy_above_hull_meV_per_atom": 52, "magnetic_order": "antiferromagnetic"}, "notes_on_the_results": {"notes": ["Within 1.5 eV of the Fermi level the density of states, per eV and atom and averaged over about 0.1 eV, is highest (0.97) at −0.40 eV. It stays above half of that from −0.97 to −0.08 eV. Within 1.5 eV of the Fermi level it is lowest (0.21) at the lower end of that range.", "The remaining notes are on the crystal's structure and ground state.", "Only some starts reach its moments, and DFT often gives such a metal moments that the real one lacks, so this one's may not be real."]}, "run_times": {"this_property": ["Our DFT code, r²SCAN+rVV10 single point with density of states, 2 runs (24 atoms, 6×6×6 k-mesh, 11×11×11 k-mesh for the density of states, spin-polarised): 3.5 to 4.6 min each on 16 vCPUs (AMD EPYC)."]}}